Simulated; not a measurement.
{"formula": "Ca4IrSb", "space_group": "C2/c", "property": "relaxed structure and formation energy", "method": {"name": "r²SCAN", "program": "our DFT code", "known_error": "On alloys and other crystals with few anions or none in our tests, it missed measured formation enthalpies by 0.05 eV per atom and volumes by 1.5% on average. Its competing phases and elements may have used any of our builds. Put on one zero, their energies agreed within 0.13 meV per atom in nine of ten, but about one magnetic run in fifty ended in another state."}, "notes": ["A learned potential took the relaxation's first steps, and DFT finished it. No distortion of lower symmetry was looked for, except any that an order of spins or orbitals brings, so the crystal may be unstable against one.", "The values with spin–orbit coupling rest on a further run, with no atom moved and the spins started along c. All the others leave it out. In our tests on six compounds, our DFT code and VASP differed by 0.01 eV per atom on average in the coupling's effect on the formation energy.", "The hull is built from a list of measured and predicted phases of these elements, in the same method. Most of those were relaxed by a learned potential and then loosely by DFT, which in a few left the potential's cell as it was.", "In our tests the cohesive energies of 22 transition metals missed by 0.4 eV per atom on average, and a compound carries its elements' errors in proportion.", "The states at the Fermi level are averaged over about 0.1 eV.", "A label such as Ca1 counts that element's sites, in the structure's order.", "The formation energy is relative to fcc Ca, fcc Ir and rhombohedral Sb.", "Our list of phases has no other structure of this formula, so none was compared."], "caution": "Some of these results are doubtful; see the notes after them.", "structure": {"cell": {"a": 9.355, "b": 13.842, "c": 6.336, "beta": 118.74}, "sites": [["Ca", "8f", 0.1144, 0.1682, 0.0778], ["Ca", "8f", 0.2205, 0.4396, 0.3073], ["Ir", "4e", 0, 0.0009, 0.25], ["Sb", "4e", 0, 0.6339, 0.25]], "relaxed_in": "r²SCAN", "before_relaxation": {"source": "a calculated one from the Alexandria database", "space_group": "C2/c", "cell": {"a": 9.346, "b": 13.893, "c": 6.3, "beta": 117.51}, "sites": [["Ca", "8f", 0.1141, 0.1678, 0.0755], ["Ca", "8f", 0.2196, 0.4382, 0.3116], ["Ir", "4e", 0, 0.001, 0.25], ["Sb", "4e", 0, 0.635, 0.25]]}}, "values": {"formation_energy_eV_per_atom": -0.683, "energy_above_hull_meV_per_atom": 44, "cohesive_energy_eV_per_atom": 3.68, "band_gap_eV": 0.0, "states_at_fermi_level_per_eV_per_atom": 0.37, "unenhanced_sommerfeld_coefficient_mJ_per_K2_per_mol_of_atoms": 0.88, "density_g_per_cm3": 4.38, "volume_Å3_per_atom": 29.98, "magnetic_order": "ferromagnetic", "kind_of_order_is_decided_in_this_method": false, "net_moment_μB_per_formula_unit": 0.25, "formation_energy_with_spin_orbit_eV_per_atom": -0.672, "band_gap_with_spin_orbit_eV": 0.0, "states_at_fermi_level_with_spin_orbit_per_eV_per_atom": 0.41, "dimensions_of_bonding": 3, "is_polar": false, "nearest_neighbours_Å": {"Ca–Ir": 2.89, "Ca–Sb": 3.26}, "neighbours": {"Ca1": "2 Ir at 2.97 Å, 2 Sb at 3.26 and 3.29 Å and 8 Ca at 3.44 to 3.98 Å", "Ca2": "2 Ir at 2.89 and 2.93 Å (66° apart), 2 Sb at 3.28 and 3.30 Å and 7 Ca at 3.44 to 3.83 Å", "Ir": "8 Ca (2 at 2.89, 2 at 2.93 and 4 at 2.97 Å) and 2 Ir at 3.17 Å", "Sb": "8 Ca at 3.26 to 3.30 Å"}, "lowest_mixture_of_other_formulas": [{"formula": "Ca5Ir2", "space_group": "C2/c", "share_of_atoms": 0.535, "formation_energy_eV_per_atom": -0.347, "structure_is_from": "Alexandria"}, {"formula": "Ca5Sb3", "space_group": "Pnma", "share_of_atoms": 0.444, "formation_energy_eV_per_atom": -1.194, "structure_is_from": "the Materials Project"}, {"formula": "CaIr2", "space_group": "P6_3/mmc", "share_of_atoms": 0.021, "formation_energy_eV_per_atom": -0.545, "structure_is_by_analogy": true}], "energy_above_that_mixture_meV_per_atom": 44}, "notes_on_the_results": {"notes": ["The magnetic order is undecided, since a rougher run with opposed spins, which are slight within the atomic spheres, ended near or below parallel spins and wasn't followed up. DFT often gives a metal weak moments that the real one lacks, so this one's may not be real."]}, "run_times": {"relaxation_and_ground_state": ["The learned potential PET-MAD, first guess at the structure, which DFT may not use (12 atoms): 11 s on 4 vCPUs (AMD EPYC).", "Our DFT code, r²SCAN single point, 2 runs (12 atoms): 20 s (90 k-points, light settings) and 37 s (36 k-points, spin-polarised) on 4 vCPUs.", "Our DFT code, r²SCAN single point, 11 runs (12 atoms): from 10 s (90 k-points, spin-polarised, light settings) to 65 s (288 k-points, spin-polarised) on 16 vCPUs (AMD EPYC), summing to 5.3 min.", "Our DFT code, r²SCAN relaxation, 3 runs (12 atoms, 5 steps): from 15 s (120 k-points) to 63 s (120 k-points, spin-polarised) on 16 vCPUs (AMD EPYC), summing to 1.9 min.", "Our DFT code, r²SCAN single point with band energies (12 atoms, 288 k-points, bands at 188 k-points, spin-polarised): 69 s on 16 vCPUs (AMD EPYC).", "Our DFT code, r²SCAN single point with density of states (12 atoms, 75 k-points, 600-point k-mesh for the density of states, spin-polarised): 26 s on 16 vCPUs (AMD EPYC).", "Our DFT code, r²SCAN+SOC single point with density of states (12 atoms, 75 k-points, 600-point k-mesh for the density of states): 2.2 min on 16 vCPUs (AMD EPYC).", "Together these used 3.0 vCPU-hours."]}}